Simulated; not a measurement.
{"formula": "Fe3Rh4Zn", "space_group": "Pmmm", "property": "plasma frequency and Fermi velocity", "method": {"name": "r²SCAN", "program": "The DFT code and BoltzTraP2 26.3.1", "known_error": "In our tests on 28 metals, its plasma frequencies missed the measured ones by 13% in the median and were mostly too high, most of all in the magnets Fe and FeSn, at 1.7 and 2.6 times the measured."}, "notes": ["BoltzTraP2 interpolated the bands from 336 irreducible k-points. The sums over the Fermi surface are at 300 K, without spin–orbit coupling. The plasma frequency is Drude's, unscreened. All electrons are taken to have one mean free path λ, which isn't calculated. Correlations that make electrons heavier are left out.", "These are the figures of the magnetic order that is given, and can change much with that order.", "The remaining notes are on the crystal's structure and ground state.", "r²SCAN puts the magnetic metals Cr, Fe and Co too low in energy beside many of their compounds, so one that has been made can seem unstable, most of all where that element is among its competing phases.", "r²SCAN can give a metal moments that are too large, or that the real one lacks, and can choose the wrong order."], "caution": "The crystal's structure or ground state is in some doubt; see the notes after the results.", "structure": {"cell": {"a": 2.994, "b": 4.237, "c": 8.444}, "sites": [["Fe", "1a", 0, 0, 0], ["Fe", "2r", 0, 0.5, 0.2536], ["Rh", "1f", 0.5, 0.5, 0], ["Rh", "1h", 0.5, 0.5, 0.5], ["Rh", "2s", 0.5, 0, 0.2441], ["Zn", "1c", 0, 0, 0.5]], "relaxed_in": "r²SCAN", "starting_structure": "a calculated one from the Alexandria database"}, "values": {"plasma_frequency_eV": 4.57, "rms_fermi_velocity_1e5_m_per_s": 6.03, "resistivity_times_mean_free_path_1e-16_ohm_m2": 19.2, "lowest_plasma_frequency_eV": 4.29, "highest_plasma_frequency_eV": 5.03, "resistivity_times_mean_free_path_along_best_axis_1e-16_ohm_m2": 14.1, "resistivity_times_mean_free_path_along_worst_axis_1e-16_ohm_m2": 25.6, "spin_polarisation_of_current_percent": 75}, "ground_state": {"method": "r²SCAN", "program": "dft", "energy_above_hull_meV_per_atom": 17, "magnetic_order": "ferromagnetic"}, "notes_on_the_results": {"notes": ["The plasma frequency is 5.03 eV along a, 4.37 along c and 4.29 along b, with a root mean square of 4.57.", "The resistivity times λ is 14.1 × 10⁻¹⁶ Ω m² along a, 21.7 along b and 25.6 along c, with a harmonic mean of 19.2.", "The mean plasma frequency is 4.29 eV for the majority spin and 1.60 eV for the minority spin, which add in squares. In these sums the two spins have 0.08 and 0.22 states per eV and atom, with root-mean-square velocities of 11.0 and 2.46 × 10⁵ m/s. With one relaxation time, the current's spin polarisation is 75%, in favour of the majority spin.", "The remaining notes are on the crystal's structure and ground state.", "The crystal lies 17 meV per atom above another structure of this formula, one built by analogy with a form of Sc₃Rh₄Zn, in space group R-3m.", "The ground state leaves out spin–orbit coupling, which is strong on Rh, and can change or remove the moments, and with them the order and any gap."]}, "run_times": {"this_property": ["r²SCAN single point with band energies, 3 runs (8 atoms, 840 k-points, spin-polarised): from 17 s (bands at 336 k-points) to 18 s (bands at 130 k-points) on 16 vCPUs (AMD EPYC), summing to 52 s.", "BoltzTraP2, band interpolation and Boltzmann transport, 2 runs (8 atoms): 36 s (19 bands, 130 irreducible k-points) and 41 s (18 bands, 336 irreducible k-points) on 4 vCPUs (Intel Xeon).", "Together these used 19 vCPU-minutes."]}}